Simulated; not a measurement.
{"formula": "Ti4Fe2Si5", "space_group": "Ibam", "property": "relaxed structure and formation energy", "method": {"name": "r²SCAN", "program": "dft", "known_error": "On magnetic metals in our tests, it missed measured formation enthalpies by 0.08 eV per atom and volumes by 2% on average. Its competing phases and elements may have used any of our builds. Put on one zero, their energies agreed within 0.13 meV per atom in nine of ten, but about one magnetic run in fifty ended in another state."}, "notes": ["A learned potential took the relaxation's first steps, and DFT finished it. No distortion of lower symmetry was looked for, except any that an order of spins or orbitals brings, so the crystal may be unstable against one.", "The hull is built from a list of measured and predicted phases of these elements, in the same method. Most of those were relaxed by a learned potential and then loosely by DFT, which in a few left the potential's cell as it was.", "In our tests the cohesive energies of 22 transition metals missed by 0.4 eV per atom on average, and a compound carries its elements' errors in proportion.", "The states at the Fermi level are averaged over about 0.1 eV.", "A label such as Ti1 counts that element's sites, in the structure's order.", "The formation energy is relative to ω-Ti (lower in r²SCAN than its usual form), ferromagnetic bcc Fe and diamond Si.", "Our list of phases has no other structure of this formula, so none was compared.", "r²SCAN puts the magnetic metals Cr, Fe and Co too low in energy beside many of their compounds, so one that has been made can seem unstable, most of all where that element is among its competing phases. In our tests, the formation energies of CoSb, Co₂P, Zr₂Co, HfCo₂, FeGe, FeSi and Cr₃Si lay about 0.1 to 0.2 eV per atom above measured ones, but those of Pt's alloys with Cr or Fe (CrPt₃, FePt, FePt₃ and Fe₃Pt) lay about as far below.", "r²SCAN can give a metal moments that are too large, or that the real one lacks, and can choose the wrong order."], "values": {"formation_energy_eV_per_atom": -0.627, "energy_above_hull_meV_per_atom": 44, "cohesive_energy_eV_per_atom": 5.3, "band_gap_eV": 0.0, "states_at_fermi_level_per_eV_per_atom": 0.46, "unenhanced_sommerfeld_coefficient_mJ_per_K2_per_mol_of_atoms": 1.09, "density_g_per_cm3": 4.9, "volume_Å3_per_atom": 13.65, "magnetic_order": "antiferromagnetic", "kind_of_order_is_decided_in_this_method": true, "net_moment_μB_per_formula_unit": 0.0, "dimensions_of_bonding": 3, "is_polar": false, "nearest_neighbours_Å": {"Fe–Si": 2.4, "Si–Si": 2.44, "Ti–Si": 2.45}, "neighbours": {"Ti1": "7 Si (1 at 2.64, 4 at 2.69 and 2 at 2.81 Å), 5 Ti (2 at 2.96, 2 at 2.97 and 1 at 3.08 Å) and 2 Fe at 3.04 Å", "Ti2": "7 Si at 2.45 to 2.75 Å, 5 Ti (2 at 2.96, 1 at 3.08 and 2 at 3.17 Å) and 2 Fe at 3.05 Å", "Fe": "6 Si (2 at 2.40, 2 at 2.45 and 2 at 2.65 Å), 2 Fe at 2.44 Å and 4 Ti (2 at 3.04 and 2 at 3.05 Å)", "Si1": "2 Si at 2.44 Å and 8 Ti (4 at 2.53 and 4 at 2.69 Å)", "Si2": "2 Fe at 2.40 Å, 5 Ti at 2.45 to 2.75 Å and 3 Si (1 at 2.53 and 2 at 2.76 Å)", "Si3": "4 Fe (2 at 2.45 and 2 at 2.65 Å), 5 Ti (1 at 2.48, 2 at 2.69 and 2 at 2.81 Å) and 2 Si at 2.76 Å"}, "lowest_mixture_of_other_formulas": [{"formula": "TiSi", "space_group": "Pnma", "share_of_atoms": 0.364, "formation_energy_eV_per_atom": -0.796, "structure_is_from": "the Materials Project"}, {"formula": "TiFeSi2", "space_group": "Pbam", "share_of_atoms": 0.364, "formation_energy_eV_per_atom": -0.565, "structure_is_from": "the Materials Project"}, {"formula": "TiFeSi", "space_group": "P-62m", "share_of_atoms": 0.273, "formation_energy_eV_per_atom": -0.649, "structure_is_from": "the Materials Project"}], "energy_above_that_mixture_meV_per_atom": 44}, "structure": {"cell": {"a": 7.738, "b": 15.907, "c": 4.881}, "sites": [["Ti", "8j", 0.1097, 0.1409, 0], ["Ti", "8j", 0.2451, 0.4366, 0], ["Fe", "8g", 0, 0.3078, 0.25], ["Si", "4a", 0, 0, 0.25], ["Si", "8j", 0.0827, 0.5687, 0], ["Si", "8j", 0.2007, 0.7831, 0]], "relaxed_in": "r²SCAN", "before_relaxation": {"source": "a calculated one from the Alexandria database", "space_group": "Ibam", "cell": {"a": 7.731, "b": 15.859, "c": 4.888}, "sites": [["Ti", "8j", 0.1064, 0.1409, 0], ["Ti", "8j", 0.2451, 0.4364, 0], ["Fe", "8g", 0, 0.3068, 0.25], ["Si", "4a", 0, 0, 0.25], ["Si", "8j", 0.0827, 0.5704, 0], ["Si", "8j", 0.2043, 0.7815, 0]]}}, "run_times": {"relaxation_and_ground_state": ["The learned potential PET-OMat, first guess at the structure, which DFT may not use (22 atoms): 7 s on 4 vCPUs (Intel Xeon).", "r²SCAN single point, 2 runs (22 atoms): 19 s (135 k-points, light settings) and 34 s (45 k-points, spin-polarised) on 4 vCPUs (Intel Xeon).", "r²SCAN single point, 26 runs (spin-polarised): from 10 s (22 atoms, 120 k-points, light settings) to 75 s (44 atoms, 64 k-points, light settings) on 16 vCPUs, summing to 16 min.", "r²SCAN relaxation, 4 runs (spin-polarised): from 28 s (22 atoms, 135 k-points, 6 steps) to 2.5 min (44 atoms, 64 k-points, 6 steps) on 16 vCPUs, summing to 4.7 min.", "r²SCAN single point with band energies (22 atoms, 320 k-points, bands at 153 k-points, spin-polarised): 62 s on 16 vCPUs (AMD EPYC).", "Together these used 5.8 vCPU-hours."]}}